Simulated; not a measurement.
{"formula": "YNi4Sn12", "space_group": "Im-3", "property": "Bader charges", "method": {"name": "r²SCAN, with Bader's analysis of the density", "program": "our DFT code", "known_error": "In our tests on over 100 crystals, our DFT code's and VASP's mean charges of an element differed by 0.01 e in the median, and by about 0.3 e at most, in perchlorates, where our DFT code's match a calculation with all the electrons."}, "notes": ["A Bader charge is not an oxidation state: in a salt it's usually smaller, and in an alloy it also counts how the atoms share the space.", "Our own script averages the atoms' charges, and gives any maximum of the density on a bond between two like atoms of a non-metal or metalloid to those atoms.", "Electrons between the atoms, as in an electride, count as an atom's unless the density has a maximum there.", "The values leave out spin–orbit coupling.", "The remaining notes are on the crystal's structure and ground state.", "r²SCAN puts grey tin, the reference for Sn, about 0.1 eV per atom too far below white tin, the metal (against the real difference in Mehl et al., arXiv:2010.07168). So a metal's formation energy can be about 0.1 eV too high for each Sn atom, as our fit to measured intermetallics also finds, with a wide scatter. That changes its energy above the hull only where elemental Sn is a competing phase."], "structure": {"cell": {"a": 9.15}, "sites": [["Y", "2a", 0, 0, 0], ["Ni", "8c", 0.25, 0.25, 0.25], ["Sn", "24g", 0, 0.1668, 0.336]], "relaxed_in": "r²SCAN", "starting_structure": "a calculated one from the Alexandria database"}, "values": {"mean_charges_e": {"Y": 1.6, "Ni": -0.6, "Sn": 0.07}, "mean_basin_volumes_Å3": {"Y": 18.6, "Ni": 15.4, "Sn": 25.2}}, "ground_state": {"method": "r²SCAN", "program": "our DFT code", "energy_above_hull_meV_per_atom": 64, "magnetic_order": "none"}, "run_times": {"this_property": ["Our DFT code, r²SCAN single point with Bader charges (17 atoms, 256 k-points): 63 s on 4 vCPUs (Intel Xeon)."]}}